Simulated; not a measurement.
{"formula": "ZnTiO3", "space_group": "R-3", "property": "point defect", "of": {"defect": "Li on Zn's site"}, "method": {"name": "DD-RSH-CAM supercell at one k-point, with the atoms relaxed from where r²SCAN left them after a search in PBEsol, and corrected for its size, with r²SCAN's changes of energy in a larger supercell of 190 atoms", "program": "VASP 6.6.1, with our DFT code for the band gap and the permittivities, and pydefect 0.10.1 for the correction", "known_error": "Four deep acceptors' levels were 0.4 to 1.2 eV deeper than measured; those tests had no larger supercell and no relaxation in the hybrid."}, "notes": ["Charges from +1 to −1 were calculated, in a supercell of 80 atoms whose images lie 10.1 Å apart. There, at one mean-value k-point, away from Γ, VASP relaxed 18 defect structures with PBEsol, and then, with r²SCAN, the best at each charge that the defect held. A relaxation stops, often at its first step in the second functional, once it is predicted to gain under 4 meV more in the first or 8 meV in the second, and that gain is counted. One that runs out of steps may have up to 50 meV left. The size correction (after Kumagai and Oba) uses a static permittivity of 20 to 26 by axis.", "This Li has no valence electron left to give once the defect's charge is −1, so at +1 the further holes are on the host's atoms. Only the nearest neighbours are listed, so longer bonds may be left out.", "The remaining notes are on the crystal's structure and ground state.", "In a wide-gap oxide of Ti, V, Nb, Ta, Mo or W, the gap in r²SCAN is typically 0 to 15% below the measured edge of absorption, by our tests."], "caution": "Some of these results are doubtful; see the notes after them.", "values": {"host_band_gap_eV": 6.06, "stable_charges": [1, -1], "further_charges_may_be_stable": true, "transition_levels": [{"charges": "+1/-1", "above_valence_band_eV": 1.53, "below_conduction_band_eV": 4.53}]}, "structure": {"cell": {"a": 5.071, "c": 13.874}, "sites": [["Zn", "6c", 0, 0, 0.1395], ["Ti", "6c", 0, 0, 0.3542], ["O", "18f", 0.0163, 0.3702, 0.9209]], "relaxed_in": "r²SCAN", "starting_structure": "a calculated one from the Materials Project"}, "ground_state": {"method": "r²SCAN", "program": "our DFT code", "energy_above_hull_meV_per_atom": 9, "magnetic_order": "none"}, "notes_on_the_results": {"notes": ["VASP then relaxed the perfect cell and three of the defect's structures in DD-RSH-CAM, on the same lattice. The perfect cell's atoms moved by up to 0.02 Å, which gained 0.37 eV, and the defect's structures were given the same moves beforehand. The valence-band top is the perfect cell's highest level, moved by r²SCAN's step from its k-point to the true top. The gap of 6.06 eV is DD-RSH-CAM's by our DFT code on r²SCAN's structure, plus the 0.15 eV by which relaxing widened it at the cell's k-point. DD-RSH-CAM's share of exact exchange falls from 100% at short range to 19% at long range, which is the inverse of the crystal's electronic permittivity, and is half way between at 0.3 Å. Where a band edge is made of d levels whose shell isn't full, DD-RSH-CAM's gap can be far too wide: by 1 to 3 eV in the monoxides from MnO to NiO (Liu et al., 2020, J. Phys.: Condens. Matter 32, 015502). In our tests it is 0.7 eV too wide in TiO₂, whose shell is empty, and in LiCoO₂, whose cobalt has no moment, it is 6.5 eV where HSE06 gives 4.2.", "With r²SCAN, VASP also relaxed the states that are stable or nearly so in a larger supercell, of 190 atoms whose images lie 13.6 Å apart, and corrected them likewise. That changed their energies by +0.14 eV at +1, 0.00 eV at 0 and 0.00 eV at −1. DD-RSH-CAM wasn't run in that cell, and its energies at those charges are given the same changes.", "As the Fermi level rises through the gap, the defect's charge goes from +1 to −1. (+1/−1) lies 1.53 eV above the valence-band top and 4.53 eV below the conduction-band bottom. It takes more than one electron at once, but there the charge 0 lies 0.08 eV higher, so near that a negative U isn't shown.", "Counting from the valence-band top, the study from r²SCAN's energies, in HSE06's gap of 4.8 eV, has (+1/−1) at 0.67 eV. That puts (+1/−1) 4.10 eV below HSE06's conduction-band bottom.", "At a charge of −1, it has 6 O at 2.06 to 2.29 Å, where Zn had 6 O at 2.04 to 2.24 Å. At a charge of +1, it has 5 O at 1.96 to 2.16 Å, where Zn had 6 O at 2.04 to 2.24 Å (of which 1 O is now 2.52 Å away), and lies 0.3 Å off the site, and one O atom has moved 0.9 Å off its site, and two O have formed a bond of 1.46 Å.", "The defect's own relaxation in DD-RSH-CAM gained 0.07 eV at +1, 0.12 eV at 0 and 0.01 eV at −1.", "The following capture's numbers are only for information, and aren't settled, since one of its two states isn't counted as stable. At a charge of 0 the defect can capture an electron from the conduction-band bottom, which frees 4.61 eV. The atoms then move, by 2.6 amu^½ Å in mass-weighted distance, and give 1.51 eV to phonons, so the emission peaks at 3.10 eV. Of that relaxation, 0.33 eV is the correction for the cell's size, mostly for the ions' polarisation beyond it. The motion and its forces are only those within the cell. By the forces that set off that motion, the phonons' mean energy is 61 meV, and so the Huang–Rhys factor is 25. That makes the band 0.71 eV wide at half its height in the cold, and 0.78 eV at 300 K. The two states' parabolas cross 1.6 eV up, which is the classical barrier to capture without light. Any error in DD-RSH-CAM's gap passes into these energies. This capture is at the level (0/−1), 1.45 eV above the valence-band top and 4.61 eV below the conduction-band bottom. That isn't among the levels above, since the state at a charge of 0 misses being stable by 0.08 eV where it comes nearest. In that state, with one unpaired electron and 77% of the atoms' spin on one O, it has 6 O at 2.07 to 2.25 Å, where Zn had 6 O at 2.04 to 2.24 Å.", "The remaining notes are on the crystal's structure and ground state.", "Only estimates put some other structures of this formula higher, so one may still be lower. They rest partly on a stored DFT result in our DFT code's r²SCAN, and partly on structures that a learned potential relaxed, and DFT didn't."]}, "run_times": {"this_property": ["Our DFT code, r²SCAN DFPT permittivity and Born charges with their ground state (10 atoms, 98 k-points, further k-points of its own for the field's response): 6 s on 16 vCPUs (AMD EPYC).", "Our DFT code, RPA@r²SCAN dielectric matrix at one q-point with its ground state (10 atoms, 9 k-points, 924 empty bands, 150 eV screening cutoff): 10 s on 16 vCPUs (Intel Xeon).", "Our DFT code, DD-RSH-CAM single point (10 atoms, 4×4×4 k-mesh): 13 s on 16 vCPUs (Intel Xeon 6975P-C).", "Our DFT code, DD-RSH-CAM's screened stand-in single point with band energies (10 atoms, 4×4×4 k-mesh, bands at 4 k-points): 28 s on 16 vCPUs (Intel Xeon).", "Our DFT code, r²SCAN single point (10 atoms, 98 k-points): 4 s on 4 vCPUs (AMD EPYC 9R14).", "Our DFT code, HSE06 single point with band energies (10 atoms, 4×4×4 k-mesh, bands at 4 k-points): 33 s on 16 vCPUs (AMD EPYC).", "Our DFT code, r²SCAN single point with band energies (10 atoms, 6×6×6 k-mesh, bands at 4 k-points): 7 s on 4 vCPUs (AMD EPYC).", "Our DFT code, r²SCAN DFPT Γ-point phonons, permittivity and Born charges with their ground state (10 atoms, 98 k-points, further k-points of its own for the field's response): 13 s on 16 vCPUs (AMD EPYC).", "pydefect, finite-size charge corrections, 28 runs: 2 to 5 s each on 4 vCPUs, summing to 74 s.", "Its runs, timed or not, include those on the perfect crystal, and the semilocal search for the defect's structures."]}}